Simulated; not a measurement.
{"formula": "Rb3Ag2HgBr9", "space_group": "P-3m1", "property": "relaxed structure and formation energy", "method": {"name": "r²SCAN+rVV10", "program": "dft"}, "notes": ["A learned potential took the relaxation's first steps, and DFT finished it. No distortion of lower symmetry was looked for, except any that an order of spins or orbitals brings, so the crystal may be unstable against one.", "The values with spin–orbit coupling rest on a further run, with no atom moved. All the others leave it out.", "The hull is built from a list of measured and predicted phases of these elements, in the same method. Most of those were relaxed by a learned potential and then loosely by DFT, which in a few left the potential's cell as it was.", "In our tests the cohesive energies of 22 transition metals missed by 0.4 eV per atom on average, and a compound carries its elements' errors in proportion.", "The states at the Fermi level are averaged over about 0.1 eV.", "A label such as Rb1 counts that element's sites, in the structure's order.", "The formation energy is relative to bcc Rb, fcc Ag, solid Hg and solid Br₂.", "Our list of phases has no other structure of this formula, so none was compared.", "By the formula's charges, there are holes on its Ag, its Hg or its anions, which r²SCAN+rVV10 may spread too far. So the real crystal may have moments or a gap, as most other salts with such holes do in our calculations."], "values": {"formation_energy_eV_per_atom": -1.061, "energy_above_hull_meV_per_atom": 22, "cohesive_energy_eV_per_atom": 2.59, "band_gap_eV": 0.0, "states_at_fermi_level_per_eV_per_atom": 0.22, "unenhanced_sommerfeld_coefficient_mJ_per_K2_per_mol_of_atoms": 0.53, "density_g_per_cm3": 4.93, "volume_Å3_per_atom": 31.25, "magnetic_order": "none", "formation_energy_with_spin_orbit_eV_per_atom": -1.059, "band_gap_with_spin_orbit_eV": 0.0, "states_at_fermi_level_with_spin_orbit_per_eV_per_atom": 0.23, "dimensions_of_bonding": 3, "is_polar": false, "nearest_neighbours_Å": {"Ag–Br": 2.66, "Hg–Br": 2.73, "Rb–Br": 3.79}, "neighbours": {"Rb1": "12 Br (6 at 3.80 and 6 at 3.81 Å) [RbBr₁₂ cuboctahedron]", "Rb2": "12 Br (3 at 3.79, 6 at 3.81 and 3 at 3.84 Å) [RbBr₁₂ cuboctahedron]", "Ag": "6 Br (3 at 2.66 and 3 at 2.68 Å) [AgBr₆ octahedron]", "Hg": "6 Br at 2.73 Å [HgBr₆ octahedron]", "Br1": "2 Ag at 2.66 Å (180° apart) and 4 Rb (2 at 3.79 and 2 at 3.81 Å)", "Br2": "1 Ag at 2.68 Å, 1 Hg at 2.73 Å (Ag–Br–Hg 180°) and 4 Rb (1 at 3.80, 2 at 3.81 and 1 at 3.84 Å)"}, "lowest_mixture_of_other_formulas": [{"formula": "RbAgBr3", "space_group": "Pm-3m", "share_of_atoms": 0.667, "formation_energy_eV_per_atom": -1.045, "structure_is_by_analogy": true}, {"formula": "RbHgBr3", "space_group": "Pnma", "share_of_atoms": 0.333, "formation_energy_eV_per_atom": -1.157, "structure_is_by_analogy": true}], "energy_above_that_mixture_meV_per_atom": 22}, "structure": {"cell": {"a": 7.618, "c": 9.327}, "sites": [["Rb", "1a", 0, 0, 0], ["Rb", "2d", "1/3", "2/3", 0.331], ["Ag", "2d", "1/3", "2/3", 0.8389], ["Hg", "1b", 0, 0, 0.5], ["Br", "3e", 0.5, 0, 0], ["Br", "6i", 0.1686, 0.8314, 0.6703]], "relaxed_in": "r²SCAN+rVV10", "before_relaxation": {"source": "a calculated one from the Alexandria database", "space_group": "P-3m1", "cell": {"a": 7.778, "c": 9.543}, "sites": [["Rb", "1a", 0, 0, 0], ["Rb", "2d", "1/3", "2/3", 0.3318], ["Ag", "2d", "1/3", "2/3", 0.8392], ["Hg", "1b", 0, 0, 0.5], ["Br", "3e", 0.5, 0, 0], ["Br", "6i", 0.1685, 0.8315, 0.6711]]}}, "notes_on_the_results": {"notes": ["Through its 6 Br, Ag shares corners with 3 Ag (Ag–Br–Ag 180°) and 3 Hg. Through its 6 Br, Hg shares corners with 6 Ag. That count leaves out Rb.", "No lower state came from starting with parallel or opposed spins.", "Its Fermi level lies about 0.6 eV below a gap of about 0.4 eV, with 2 holes between them for every 15 atoms."], "on_the_method": {"known_error": "On compounds with a large volume per atom in our tests, it missed measured formation enthalpies by 0.06 eV per atom and volumes by 1.7% on average. Its competing phases and elements may have used any of our builds. Put on one zero, their energies agreed within 0.13 meV per atom in nine of ten, but about one magnetic run in fifty ended in another state."}}, "run_times": {"relaxation_and_ground_state": ["The learned potential PET-MAD, first guess at the structure, which DFT may not use (15 atoms): 11 s on 4 vCPUs (AMD EPYC).", "r²SCAN+rVV10 single point, 2 runs (15 atoms): 13 s (4×4×4 k-mesh, light settings) and 33 s (18 k-points, spin-polarised) on 4 vCPUs (Intel Xeon).", "r²SCAN+rVV10 single point, 10 runs: from 10 s (15 atoms, 4×4×4 k-mesh, spin-polarised, light settings) to 21 s (30 atoms, 32 k-points, spin-polarised, light settings) on 16 vCPUs (Intel Xeon), summing to 2.3 min.", "r²SCAN+rVV10 relaxation (15 atoms, 100 k-points, 5 steps): 10 s on 16 vCPUs (AMD EPYC).", "r²SCAN+rVV10 single point with band energies (15 atoms, 5×5×5 k-mesh, bands at 84 k-points): 23 s on 16 vCPUs (Intel Xeon).", "r²SCAN+rVV10 single point with density of states (15 atoms, 4×4×4 k-mesh, 8×8×8 k-mesh for the density of states): 14 s on 16 vCPUs (Intel Xeon).", "r²SCAN+rVV10+SOC single point with density of states (15 atoms, 4×4×4 k-mesh, 8×8×8 k-mesh for the density of states): 45 s on 16 vCPUs (Intel Xeon).", "Together these used 65 vCPU-minutes."]}}